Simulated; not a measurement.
{"series": "A molecule parts over two of the surface's atoms (the etchant: HF; the proton's relay: none; the surface: bare α-Al₂O₃(1-102); the atoms to which its halves are drawn: Al and O; the earlier steps' gas: HF)", "what_changes": "the number of earlier steps on that atom", "about": "These values are gathered from the members' own records, and the series may have further members that aren't given here. A pair of members is compared in the methods that have both. The methods disagree on it if two put it in opposite orders, each by more than any stated margin, and it's otherwise too close to tell if one is within that margin. Signs are counted likewise. A percentage is null where the mean size is within the margin. Agreement between methods doesn't show that they're right.", "quantities": [{"quantity": "the reaction energy, in eV", "methods_and_checks": ["Plane-wave PAW DFT on slabs in VASP 6.6.1, with no zero-point terms. A learned potential proposed the structures, r²SCAN+rVV10 converged them, and any other method is a single point on those. This sort of step hasn't been checked against measurements. Where 17 saddles from the same search were set against experiments, mostly for small molecules on silicon and metals, r²SCAN+rVV10's energy from the gas was off by 0.38 eV on average (70% of their mean size), and too low in 16. These checks, and any counts of repeated searches, are from calculations in our DFT code, another code. The quickest 26 of 28 steps that were searched afresh in both codes had the same sort of outcome, though in one a search found only a part of the path. Their r²SCAN+rVV10 barriers and other energies differed by a mean 0.018 eV (under 2%), and by at most 0.05 eV but for two reaction energies (0.13 and 0.28 eV), whose searches probably found different products. The other 2 weren't compared. RPBE has no dispersion term, so can put a state that dispersion binds, as it does a large adsorbed molecule, far too high. The methods' agreement is therefore also counted without it."], "members": [{"member": "0", "note": "Its path ends as F (on 1 Al) + H (on 1 O).", "r²SCAN+rVV10": -2.26, "HSE06-D3(BJ)": -2.11, "rev-vdW-DF2": -2.1, "RPBE": -1.75}, {"member": "1", "note": "Its own record lists a doubt. In its product the new halogen also bridges to a second cation, Al134. It ends as *AlF–F + H (on 1 O), where F153 is shared with Al134.", "r²SCAN+rVV10": -1.18, "HSE06-D3(BJ)": -1.05, "rev-vdW-DF2": -1.01, "RPBE": -1.18}, {"member": "2", "note": "Its own record lists a doubt. Its path ends as *AlF₂–F + H (on 1 O), where F155 is shared with Al140. It's to the lowest product found, which is at another bond or site than the path. The path's own is -2.14 eV in r²SCAN+rVV10.", "r²SCAN+rVV10": -2.35, "HSE06-D3(BJ)": -2.12, "rev-vdW-DF2": -2.05, "RPBE": -1.34}], "agreement": {"margin": 0.03, "all methods but RPBE": {"on_each_member's_sign": {"agree": 3, "disagree": 0}, "on_each_pair's_order": {"agree": 2, "disagree": 1}}, "all methods": {"on_each_member's_sign": {"agree": 3, "disagree": 0}, "on_each_pair's_order": {"agree": 2, "disagree": 1}}, "HSE06-D3(BJ) against r²SCAN+rVV10": {"on_each_member's_sign": {"agree": 3, "disagree": 0}, "on_each_pair's_order": {"agree": 2, "disagree": 0, "too_close_to_tell": 1}, "mean_difference": 0.17, "mean_absolute_difference_as_percent_of_the_mean_size": 8.8, "mean_absolute_difference_in_changes_between_members_as_percent_of_their_mean_size": 8.5}, "rev-vdW-DF2 against r²SCAN+rVV10": {"on_each_member's_sign": {"agree": 3, "disagree": 0}, "on_each_pair's_order": {"agree": 2, "disagree": 1}, "mean_difference": 0.21, "mean_absolute_difference_as_percent_of_the_mean_size": 10.9, "mean_absolute_difference_in_changes_between_members_as_percent_of_their_mean_size": 12.0}, "RPBE against r²SCAN+rVV10": {"on_each_member's_sign": {"agree": 3, "disagree": 0}, "on_each_pair's_order": {"agree": 2, "disagree": 1}, "mean_difference": 0.507, "mean_absolute_difference_as_percent_of_the_mean_size": 26.3, "mean_absolute_difference_in_changes_between_members_as_percent_of_their_mean_size": 86.3}}}]}